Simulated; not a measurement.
{"film": "amorphous Ga–Zn oxide (Ga:Zn = 5:1)", "defect": "one added H", "series": "Added H atoms in amorphous Ga–Zn oxide (Ga:Zn = 5:1), from site to site", "method": "Plane-wave PAW DFT in our DFT code, at the one k-point (¼, ¼, ¼) and at the film's own fixed lattice. r²SCAN found the structures, with the middle of a smooth cutoff at 330 eV in the searches and then at 540 eV. HSE06, DD-PBE0 and HISS are single points at those structures, at 510 eV. DD-PBE0 has 1/ε∞ = 0.309 of exact exchange, by the film's calculated ε∞, and HISS is a double range-separated hybrid. An even number of electrons was relaxed without spin, and then tested for a lower magnetic state in r²SCAN, but in the hybrids only at saddles with a narrow gap. \"HSE06, relaxed\" is no single point, but has each structure converged again in HSE06. At each charge DFT relaxed starting structures about the site, and for a full shell that stayed there a learned potential proposed more. The lowest form at the site was taken, which needn't be the lowest in the cell. Where hops were searched, it then settled, step by step, into any lower minimum that it reaches with its electrons kept, either over less than 0.2 eV or, if that minimum is no hop away, by a way no higher than its lowest hop. Values are for the settled form unless they say otherwise. H was searched throughout one sphere, of radius 3.5 Å about an O, so its forms lie at different places. At +1 it's a hydroxyl. At −1 it was searched as H⁻ on metal, and separately as a hydroxyl beside two electrons that metals trap within 4.2 Å of the H, and a level takes the lower of those in each method unless it says otherwise. That second search mostly began by drawing two metals together as the O between them made way. It had no learned potential, hops or settling, so how fast its form arises is unknown, and charge 0 wasn't started from it. A hop moves an O or H by over 1.5 Å to another site, or changes what an H is bonded to. It keeps any trapped electrons at every minimum and saddle on its way, and in r²SCAN has a barrier back of at least 0.15 eV. Its barrier is r²SCAN's highest saddle over the start, with no zero-point energy or correction for images. Where it has several, those within 0.1 eV of that one were tested too, and some lower ones, as where its prefactor is large. Its rate adds the waiting time over any of them that lengthens the wait by a quarter or more in some method. An untested one may still be the slowest. A rate is along that one way, and counts no time in any minimum but the start. A hop's end may fall further. A single hop may be undone, so these aren't the activation energies of diffusion. Climbing-image nudged elastic bands (NEBs) ran towards the likeliest neighbouring minima. A saddle was sought at each hump, and any that converged was relaxed down both sides, until saddles, or NEBs with no hump, joined the two ends, or a few rounds had run. The lowest hops found are given, with each sort of end in turn. Rates are from harmonic transition-state theory with quantum modes and no thermal expansion, times Skodje and Truhlar's tunnelling factor for a parabolic barrier. A prefactor is one saddle's rate divided by exp(−barrier/kT), so it includes the zero-point energy, which the barrier leaves out. Every method's rate has r²SCAN's prefactor, in which any other mode within 15 cm⁻¹ of zero counts as 15. The modes are the whole cell's, at the lower cutoff. Structures and charges are r²SCAN's. In, Ga and Zn count as bonded to O within 2.65, 2.35 and 2.5 Å, and to H within 2.45, 2.2 and 2.25. A bond to O is broken or made if it passes that by 0.15 Å on both sides. Coordinates are in Å from the O, the vacant site, the H or the middle of two H.", "film's_making": "The film is modelled by 8 cubic, periodic and stoichiometric cells of 174 atoms, with no surface and no hydrogen of their own. A learned potential cooled each from a melt, at 10 K/ps from 1,900 to 700 K, at no pressure. r²SCAN relaxed the cells to zero pressure, though a cube keeps a shear stress of about 1 GPa, and aged them: it put a vacancy (neutral, and +2) or a proton at each O, or a hydride beside each metal atom, relaxed, undid that and relaxed again, and kept any form that was over 0.04 eV lower with no O–O or metal–metal bond. A wider search can still find lower ones. A sputtered or ALD film isn't made so, and its structure may differ.", "known_errors": "At 34 sites r²SCAN's search was repeated with twice the effort and another seed. Of their 50 lowest barriers, 37 stayed within 0.05 eV. The rest moved by a median of 24%, and three several-fold, mostly as the defect began in another form. At the full cutoff and with opposite finite differences, 12 hops' r²SCAN prefactors moved by 0.08 of a decade (root mean square; 20%), but the harmonic approximation itself wasn't tested. Converged again in cells eight times as large, in r²SCAN at the lower cutoff, 61 barriers moved by 0.10 eV (root mean square; 12% of their mean), and most where the defect rearranges the film widely. Nine more had saddles whose filled level lay over r²SCAN's conduction edge or within 0.3 eV of it, and at least four of those ionised. Even with their electrons kept at the defect, the nine fell by 25% on average (17% in HSE06 at those structures), and two by over 75%. At the same structures, 31 r²SCAN barriers differed in VASP by 0.05 eV (root mean square; 6%). Against the RPA at the same structures, 36 barriers of defects with H were on average 12% lower in r²SCAN, and 7 to 8% in HSE06 and DD-PBE0, while HISS's scattered by 12%. For 24 of bare vacancies, the root mean square difference was 5% in HSE06 and DD-PBE0, 10% in r²SCAN and 14% in HISS. ", "lab_check": "We found no measurement of single hops in a film, or of H⁻'s, so only H⁺'s long-range diffusion was tested. For H⁺ in crystalline In₂O₃, HSE06's diffusivity at 450 °C was 6 times the measured one, within our bar of 30 times, but its activation energy was 44% (0.21 eV) too high, which misses our bar of 25%. In amorphous InGaZnO₄, HSE06's diffusivity (a geometric mean of eight cells) was off from four measured ones by a factor of 12 (from the logarithms' root mean square), within the bar of 30, being about 12 times too low at 100 °C and 19 times too high at 400. Its activation energy was 54% (0.44 eV) over the slope through those four, which misses the bar of 25%, and the other methods' were 46 to 68% over. The search was widened after the first comparison, in which HSE06 had a factor of 14 and 61%. The four are from one study, by way of a later paper's figure, of films rich in H whose ratio we took to be 1:1:1, and don't lie on one line: deuterium's slope up to 200 °C is 0.89 eV, and H's from 300 °C is 1.29. In crystalline ZnO, where we set no bar as measured slopes disagree, HSE06's diffusivity at 300 °C was about 85 times two measured ones, which traps may lower. Models of films' anneals and transistors' drift that were built on like calculations have missed their tests against measurements.", "cell": {"atoms": "Ga60 Zn12 O102", "side_Å": 12.89, "film's_density_g/cm³": 5.2}, "site": "cell 2, site 161, an O that was chosen at random, apart from its cell's others", "charges": [{"charge": "+1", "start": {"hydrogen_is": "a hydroxyl", "hydrogen": [{"nearest_O_Å": 0.969, "next_O_Å": 2.11, "between_those_O_Å": 2.63, "nearest_O's_metals": "Zn at 1.98 Å (5 O), Ga at 2.11 Å (5 O), Ga at 2.18 Å (5 O)", "Bader_charge_e": 0.59}]}, "search": "15 relaxations at neighbouring places, 60 NEBs and 71 saddles", "hops": [{"hop": "the proton moves to another O", "saddles_on_the_way": 1, "H_moves_Å": [1.15], "film's_change": {"furthest_move": "O by 0.78 Å", "move_over_0.5_Å": "1 O", "bonds_broken": "1 Ga–O and 2 Zn–O", "bonds_made": "2 Ga–O"}, "saddle": {"its_unstable_mode_moves_most": "H", "hydrogen": [{"nearest_O_Å": 1.159, "next_O_Å": 1.31, "between_those_O_Å": 2.38, "nearest_O's_metals": "Ga at 1.91 Å (5 O), Ga at 1.94 Å (4 O), Ga at 2.25 Å (5 O)", "Bader_charge_e": 0.62}], "atoms_within_3.5_Å_of_the_moving_H_xyz": "H 0.00 0.00 0.00; O 0.21 -0.90 -0.69; O -0.33 0.45 1.19; Ga 0.22 -1.43 1.49; Ga -1.22 -1.34 -1.93; Ga 1.75 -1.41 -1.70; Zn -1.91 1.60 1.43; Ga 1.13 1.26 2.37; O 1.62 -0.59 2.38; O 2.84 -0.23 -0.74; O 1.33 1.64 -2.10; O -2.25 -2.03 -0.57; Ga 2.58 1.61 -0.59; O 2.00 2.25 1.05; O -3.13 0.84 -0.12; O -1.41 -2.28 1.99; O -2.02 0.19 -2.66; O 1.01 -3.13 1.14", "imaginary_wavenumber_cm⁻¹": 886}, "end": {"hydrogen_is": "a hydroxyl", "hydrogen": [{"nearest_O_Å": 0.974, "next_O_Å": 2.12, "between_those_O_Å": 2.67, "nearest_O's_metals": "Ga at 1.94 Å (5 O), Ga at 2.07 Å (5 O), Ga at 2.24 Å (5 O)", "Bader_charge_e": 0.61}]}, "end_over_the_start_eV": {"r²SCAN": 0.49, "HSE06": 0.54, "DD-PBE0": 0.58, "HISS": 0.66, "HSE06, relaxed": 0.53}, "barrier_eV": {"r²SCAN": 0.67, "HSE06": 0.71, "DD-PBE0": 0.78, "HISS": 0.88, "HSE06, relaxed": 0.71}, "barrier's_range_across_methods": {"eV": 0.21, "percent_of_their_mean": 28}, "zero-point_change_eV": -0.15, "rates": {"100 °C": {"prefactor_THz": 840.0, "log10_of_the_rate_per_second": {"r²SCAN": 5.9, "HSE06": 5.3, "DD-PBE0": 4.4, "HISS": 3.0, "HSE06, relaxed": 5.3}, "range_in_decades": 2.9, "H's_rate_over_D's": 3.1}, "250 °C": {"prefactor_THz": 250.0, "log10_of_the_rate_per_second": {"r²SCAN": 8.0, "HSE06": 7.5, "DD-PBE0": 6.9, "HISS": 5.9, "HSE06, relaxed": 7.5}, "range_in_decades": 2.0, "H's_rate_over_D's": 2.4}, "400 °C": {"prefactor_THz": 130.0, "log10_of_the_rate_per_second": {"r²SCAN": 9.1, "HSE06": 8.8, "DD-PBE0": 8.3, "HISS": 7.5, "HSE06, relaxed": 8.8}, "range_in_decades": 1.6, "H's_rate_over_D's": 2.1}}}, {"hop": "the proton moves to another O", "saddles_on_the_way": 2, "H_moves_Å": [4.12], "film's_change": {"furthest_move": "O by 0.77 Å", "move_over_0.5_Å": "4 O", "bonds_broken": "2 Ga–O", "bonds_made": "1 Ga–O"}, "saddle": {"its_unstable_mode_moves_most": "H", "hydrogen": [{"nearest_O_Å": 1.218, "next_O_Å": 1.26, "between_those_O_Å": 2.4, "nearest_O's_metals": "Ga at 2.03 Å (5 O), Ga at 2.05 Å (5 O), Ga at 2.08 Å (5 O)", "Bader_charge_e": 0.6}], "atoms_within_3.5_Å_of_the_moving_H_xyz": "H 0.00 0.00 0.00; O -0.05 -1.21 -0.08; O 0.59 1.09 -0.23; Ga 1.72 -0.47 -0.88; Zn -0.76 2.52 -0.53; O -1.30 -0.84 2.30; Ga -2.42 0.35 1.37; Ga -0.36 -2.27 1.65; O -2.95 -0.45 -0.23; O -1.04 -1.09 -2.62; O 3.00 0.37 0.15; Ga -0.51 -2.64 -1.45; O -2.03 2.10 0.90; Ga 2.25 2.09 0.45; Ga -2.43 0.05 -1.94; O 1.54 -0.15 -2.72; O -1.91 1.75 -2.13; O 2.32 -2.26 -0.93", "imaginary_wavenumber_cm⁻¹": 1204}, "end": {"hydrogen_is": "a hydroxyl", "hydrogen": [{"nearest_O_Å": 0.993, "next_O_Å": 1.58, "between_those_O_Å": 2.57, "nearest_O's_metals": "Ga at 1.91 Å (4 O), Ga at 1.91 Å (5 O)", "Bader_charge_e": 0.62}]}, "end_over_the_start_eV": {"r²SCAN": 0.19, "HSE06": 0.18, "DD-PBE0": 0.18, "HISS": 0.15, "HSE06, relaxed": 0.18}, "barrier_eV": {"r²SCAN": 0.81, "HSE06": 0.87, "DD-PBE0": 0.92, "HISS": 1.0, "HSE06, relaxed": 0.87}, "barrier's_range_across_methods": {"eV": 0.19, "percent_of_their_mean": 21}, "zero-point_change_eV": -0.15, "other_saddles_that_slow_it": [{"over_r²SCAN's_highest_eV": {"r²SCAN": -0.17, "HSE06": -0.2, "DD-PBE0": -0.25, "HISS": -0.33}, "imaginary_wavenumber_cm⁻¹": 384, "zero-point_change_eV": -0.03, "prefactor_THz": {"100 °C": 23.0, "250 °C": 21.0, "400 °C": 21.0}}], "rates": {"100 °C": {"prefactor_THz": 1800.0, "log10_of_the_rate_per_second": {"r²SCAN": 4.2, "HSE06": 3.4, "DD-PBE0": 2.8, "HISS": 1.8, "HSE06, relaxed": 3.4}, "range_in_decades": 2.4, "H's_rate_over_D's": 5.4}, "250 °C": {"prefactor_THz": 300.0, "log10_of_the_rate_per_second": {"r²SCAN": 6.6, "HSE06": 6.0, "DD-PBE0": 5.6, "HISS": 4.8, "HSE06, relaxed": 6.0}, "range_in_decades": 1.7, "H's_rate_over_D's": 3.0}, "400 °C": {"prefactor_THz": 130.0, "log10_of_the_rate_per_second": {"r²SCAN": 7.9, "HSE06": 7.5, "DD-PBE0": 7.2, "HISS": 6.6, "HSE06, relaxed": 7.5}, "range_in_decades": 1.3, "H's_rate_over_D's": 2.3}}, "notes": ["Its rates, and H's over D's (in r²SCAN), count the other saddle given too, while the barrier and the prefactor beside them are those of r²SCAN's highest alone. A height over it is from single points at both saddles, as the search left them, with spin tested only at a narrow gap. Relaxed HSE06 takes HSE06's."]}, {"hop": "the proton moves to another O", "saddles_on_the_way": 5, "H_moves_Å": [3.88], "film's_change": {"furthest_move": "O by 0.72 Å", "move_over_0.5_Å": "4 O and 1 Ga", "bonds_broken": "4 Ga–O and 1 Zn–O", "bonds_made": "3 Ga–O"}, "saddle": {"its_unstable_mode_moves_most": "H", "hydrogen": [{"nearest_O_Å": 1.165, "next_O_Å": 1.28, "between_those_O_Å": 2.37, "nearest_O's_metals": "Ga at 1.86 Å (4 O), Zn at 2.07 Å (5 O), Ga at 2.16 Å (5 O)", "Bader_charge_e": 0.61}], "atoms_within_3.5_Å_of_the_moving_H_xyz": "H 0.00 0.00 0.00; O -0.95 0.47 0.49; O 0.92 -0.02 -0.89; Zn -0.45 1.40 -1.29; O 0.94 2.27 0.22; Ga -2.13 -0.91 0.89; Ga 0.03 1.86 1.82; Ga 2.52 0.84 -0.17; O 0.01 -2.66 -0.60; Ga 1.67 -1.76 -1.30; O -1.20 -2.15 1.92; O 0.34 0.62 3.12; O -1.69 0.51 -2.70; O -2.74 -1.65 -0.71; O 3.13 -0.96 -0.37; Ga -2.14 -1.22 -2.42", "imaginary_wavenumber_cm⁻¹": 659}, "end": {"hydrogen_is": "a hydroxyl", "hydrogen": [{"nearest_O_Å": 0.973, "next_O_Å": 2.39, "between_those_O_Å": 2.44, "nearest_O's_metals": "Zn at 2.05 Å (5 O), Ga at 2.08 Å (5 O), Ga at 2.09 Å (6 O)", "Bader_charge_e": 0.58}]}, "end_over_the_start_eV": {"r²SCAN": 0.44, "HSE06": 0.48, "DD-PBE0": 0.51, "HISS": 0.52, "HSE06, relaxed": 0.47}, "barrier_eV": {"r²SCAN": 0.84, "HSE06": 0.79, "DD-PBE0": 0.79, "HISS": 0.74, "HSE06, relaxed": 0.79}, "barrier's_range_across_methods": {"eV": 0.1, "percent_of_their_mean": 12}, "zero-point_change_eV": -0.09, "rates": {"100 °C": {"prefactor_THz": 28.0, "log10_of_the_rate_per_second": {"r²SCAN": 2.1, "HSE06": 2.8, "DD-PBE0": 2.8, "HISS": 3.4, "HSE06, relaxed": 2.8}, "range_in_decades": 1.3, "H's_rate_over_D's": 3.3}, "250 °C": {"prefactor_THz": 13.0, "log10_of_the_rate_per_second": {"r²SCAN": 5.0, "HSE06": 5.5, "DD-PBE0": 5.5, "HISS": 5.9, "HSE06, relaxed": 5.5}, "range_in_decades": 0.9, "H's_rate_over_D's": 2.5}, "400 °C": {"prefactor_THz": 8.1, "log10_of_the_rate_per_second": {"r²SCAN": 6.6, "HSE06": 7.0, "DD-PBE0": 7.0, "HISS": 7.3, "HSE06, relaxed": 7.0}, "range_in_decades": 0.7, "H's_rate_over_D's": 2.1}}}]}, {"charge": "−1", "start": {"hydrogen_is": "H on metal", "hydrogen": [{"nearest_O_Å": 2.463, "its_metals": "Ga at 1.57 Å (3 O), Ga at 2.10 Å (4 O)", "Bader_charge_e": -0.44}]}, "search": "42 relaxations at neighbouring places, 22 NEBs and 29 saddles", "ionising": "It can give electrons to the conduction band, as it becomes a hydroxyl. In r²SCAN the lowest such way found has its top 1.46 eV over the start. That is only an upper bound, and has no rate, since the band lies well over its true edge at this k-point.", "hops": [{"hop": "H moves among the metals", "saddles_on_the_way": 2, "at_the_highest": "a rearrangement on the way", "H_moves_Å": [1.88], "film's_change": {"furthest_move": "O by 1.55 Å", "move_over_0.5_Å": "1 O, 2 Ga and 1 Zn", "bonds_broken": "2 Ga–O and 1 Zn–O", "bonds_made": "2 Ga–O"}, "saddle": {"its_unstable_mode_moves_most": "O", "hydrogen": [{"nearest_O_Å": 2.358, "its_metals": "Ga at 1.54 Å (3 O)", "Bader_charge_e": -0.38}], "moving_O's_metals": "Ga at 1.74 Å (4 O), Ga at 1.79 Å (5 O)", "atoms_within_3.5_Å_of_the_moving_O_xyz": "O 0.00 0.00 0.00; Ga -0.94 0.91 -1.14; Ga 1.45 -0.62 0.84; H -0.80 -1.46 -1.67; O 0.86 -0.21 2.57; O 2.78 0.45 0.00; O -0.66 2.69 -0.55; O -2.69 0.69 -0.55; O 1.73 -2.43 0.25; Ga 0.02 2.91 1.11; O -0.83 1.07 -2.97; O -1.46 2.19 1.95; Ga 0.21 -1.65 -2.82", "imaginary_wavenumber_cm⁻¹": 74}, "end": {"hydrogen_is": "H on metal", "hydrogen": [{"nearest_O_Å": 2.244, "its_metals": "Zn at 1.71 Å (3 O), Ga at 1.85 Å (4 O), Ga at 2.01 Å (4 O)", "Bader_charge_e": -0.51}]}, "end_over_the_start_eV": {"r²SCAN": 0.19, "HSE06": 0.19, "DD-PBE0": 0.22, "HISS": 0.26, "HSE06, relaxed": 0.18}, "barrier_eV": {"r²SCAN": 0.5, "HSE06": 0.51, "DD-PBE0": 0.5, "HISS": 0.45, "HSE06, relaxed": 0.51}, "barrier's_range_across_methods": {"eV": 0.06, "percent_of_their_mean": 12}, "zero-point_change_eV": -0.02, "other_saddles_that_slow_it": [{"over_r²SCAN's_highest_eV": {"r²SCAN": -0.09, "HSE06": -0.09, "DD-PBE0": -0.03, "HISS": 0.11}, "imaginary_wavenumber_cm⁻¹": 131, "zero-point_change_eV": -0.07, "prefactor_THz": {"100 °C": 51.0, "250 °C": 34.0, "400 °C": 28.0}}], "rates": {"100 °C": {"prefactor_THz": 24.0, "log10_of_the_rate_per_second": {"r²SCAN": 6.6, "HSE06": 6.5, "DD-PBE0": 6.6, "HISS": 6.1, "HSE06, relaxed": 6.5}, "range_in_decades": 0.5, "H's_rate_over_D's": 1.0}, "250 °C": {"prefactor_THz": 25.0, "log10_of_the_rate_per_second": {"r²SCAN": 8.5, "HSE06": 8.5, "DD-PBE0": 8.5, "HISS": 8.1, "HSE06, relaxed": 8.5}, "range_in_decades": 0.4, "H's_rate_over_D's": 1.0}, "400 °C": {"prefactor_THz": 26.0, "log10_of_the_rate_per_second": {"r²SCAN": 9.6, "HSE06": 9.5, "DD-PBE0": 9.5, "HISS": 9.2, "HSE06, relaxed": 9.5}, "range_in_decades": 0.4, "H's_rate_over_D's": 1.0}}, "notes": ["Its rates, and H's over D's (in r²SCAN), count the other saddle given too, while the barrier and the prefactor beside them are those of r²SCAN's highest alone. A height over it is from single points at both saddles, as the search left them, with spin tested only at a narrow gap. Relaxed HSE06 takes HSE06's."]}, {"hop": "from H on metal to a hydroxyl", "saddles_on_the_way": 1, "H_moves_Å": [2.57], "film's_change": {"furthest_move": "O by 0.86 Å", "move_over_0.5_Å": "1 O and 1 Ga", "bonds_broken": "1 Ga–O", "bonds_made": "1 Ga–O"}, "saddle": {"its_unstable_mode_moves_most": "H", "hydrogen": [{"nearest_O_Å": 1.294, "next_O_Å": 2.71, "between_those_O_Å": 2.85, "nearest_O's_metals": "Ga at 1.80 Å (4 O), Ga at 1.87 Å (5 O)", "Bader_charge_e": 0.11}], "atoms_within_3.5_Å_of_the_moving_H_xyz": "H 0.00 0.00 0.00; O 0.09 0.84 0.98; Ga 0.39 -0.51 -1.60; Ga -0.75 2.10 0.00; Ga 1.65 0.51 1.95; O 1.95 -1.28 1.38; Ga 0.93 -2.51 0.46; O -0.65 -2.34 1.46; O 1.32 -2.16 -1.33; O 1.77 0.71 -2.22; O -0.62 2.28 -1.82; O -2.49 1.90 0.60; O -3.01 -1.07 -0.53; Ga -2.06 -2.52 0.25; O -0.57 -0.33 -3.22; O 2.92 1.61 1.07", "imaginary_wavenumber_cm⁻¹": 1014}, "end": {"hydrogen_is": "a hydroxyl", "hydrogen": [{"nearest_O_Å": 0.975, "next_O_Å": 2.06, "between_those_O_Å": 3.0, "nearest_O's_metals": "Ga at 1.89 Å (5 O), Ga at 1.95 Å (4 O)", "Bader_charge_e": 0.6}], "trapped_electrons": {"of_the_highest_filled_level": "Ga with 3 O has 26% (and gains 0.75 e), Ga with 4 O has 15% (and gains 0.41 e)", "closest_of_those_metals": "Ga–Ga at 2.52 Å, against 3.05 in the perfect film"}}, "end_over_the_start_eV": {"r²SCAN": 0.28, "HSE06": 0.28, "DD-PBE0": 0.36, "HISS": 0.5, "HSE06, relaxed": 0.21}, "barrier_eV": {"r²SCAN": 1.06, "HSE06": 1.12, "DD-PBE0": 1.19, "HISS": 1.31, "HSE06, relaxed": 1.12}, "barrier's_range_across_methods": {"eV": 0.25, "percent_of_their_mean": 22}, "zero-point_change_eV": -0.11, "rates": {"100 °C": {"prefactor_THz": 1300.0, "log10_of_the_rate_per_second": {"r²SCAN": 0.8, "HSE06": 0.1, "DD-PBE0": -1.0, "HISS": -2.6, "HSE06, relaxed": 0.1}, "range_in_decades": 3.4, "H's_rate_over_D's": 2.9}, "250 °C": {"prefactor_THz": 490.0, "log10_of_the_rate_per_second": {"r²SCAN": 4.5, "HSE06": 3.9, "DD-PBE0": 3.2, "HISS": 2.1, "HSE06, relaxed": 3.9}, "range_in_decades": 2.4, "H's_rate_over_D's": 2.0}, "400 °C": {"prefactor_THz": 320.0, "log10_of_the_rate_per_second": {"r²SCAN": 6.6, "HSE06": 6.2, "DD-PBE0": 5.6, "HISS": 4.7, "HSE06, relaxed": 6.2}, "range_in_decades": 1.9, "H's_rate_over_D's": 1.7}}}]}], "note_on_the_runs": "A run of rough relaxations has up to four, with the time of all and the steps of the longest.", "run_times": ["rough r²SCAN relaxations of a search, in our DFT code, 16 runs (175 atoms): 494 to 1,880 s each on 4 vCPUs (AMD EPYC, Intel Xeon).", "rough r²SCAN bands, with their saddles and descents, in our DFT code, 79 runs (175 atoms): 264 to 6,643 s each on 4 vCPUs (AMD EPYC, Intel Xeon).", "rough r²SCAN bands, with their saddles and descents, in our DFT code, 3 runs (175 atoms): 702 to 1,652 s each on 8 vCPUs (AMD EPYC, Intel Xeon).", "r²SCAN saddle search and single point, in our DFT code, 6 runs (175 atoms): 219 to 404 s each on 8 vCPUs (AMD EPYC, Intel Xeon).", "single points in HSE06, DD-PBE0, HISS, with the search for lower states, in our DFT code, 10 runs (175 atoms): 38 to 67 s each on one H100.", "HSE06 saddle search and single point, in our DFT code, 5 runs (175 atoms): 26 to 41 s each on one H100.", "r²SCAN relaxation and single point, in our DFT code, 5 runs (175 atoms): 178 to 280 s each on 8 vCPUs (AMD EPYC, Intel Xeon).", "HSE06 relaxation and single point, in our DFT code, 5 runs (175 atoms): 21 to 29 s each on one H100.", "the whole cell's rough r²SCAN force constants, by finite differences, in our DFT code, 9 runs (175 atoms): 174 to 215 s each on one H100.", "single points in r²SCAN, HSE06, DD-PBE0, HISS, with the search for lower states, in our DFT code, 4 runs (175 atoms): 40 to 49 s each on one H100."]}